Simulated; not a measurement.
{"material": "amorphous Hf₀.₇Be₀.₃O₁.₇ on 4H-SiC", "family": "amorphous insulators on GaN and silicon carbide", "design": {"channel": "4H-SiC", "host": "Hf", "guest": "Be", "share": 0.3, "nitrogen": 0}, "what": "one periodic stack of amorphous Hf₀.₇Be₀.₃O₁.₇ and 4H-SiC(0001), with two interfaces", "formula": "Be11Hf26C120H24O75Si120", "method": "Quenched from the melt with the learned potential PET-MAD, and partly relaxed in r²SCAN with the channel's inner planes held. The barriers use this stack's line-up, HSE06 edges for the channel, and dielectric-dependent PBE0 edges for the vibrating glass. The channel is two mirrored halves, whose backs are capped with hydrogen and face each other across a gap.", "check_against_measurements": {"summary": "Barriers for holes were compared with 18 photoemission values from three groups, mostly of simple oxides on GaN. A change of insulator within one group's values was 0.63 eV off, against 1.03 eV for predicting no change, but among the metal oxides alone it was hardly better than predicting no change. Barriers for electrons failed the same check (1.6 eV off, no better than no change), and oxynitrides, the interface's own dipole and the other properties are unchecked.", "properties": {"barrier for holes": {"bar": "missed, with an error in a change of 0.63 eV, where 0.5 was allowed and predicting no change gives 1.03", "least_change_taken_as_resolved": "0.65 eV"}}, "failed": {"barrier for electrons": "an error in a change of 1.63 eV, against a bar of 0.50 and 1.60 for predicting no change"}}, "known_limit": "Against 12 measured cases on GaN and SiC, ten of this method's conduction edges were within about 0.8 eV, as often high as low. MgO's was about 3 eV too low, and that of an oxide of Al and Ti 1.5 eV too high. So a change in the barrier for electrons between insulators was no better than predicting none.", "caveats": ["By our own rule, a cell is partly crystallised if its cations' strongest Bragg peak is over half a perfect crystal's. Glassy ones have 0.15 to 0.4 of it, and some lie between.", "The hybrid's gaps of these glasses can miss those of real films by about 2 eV either way. Silica's is 9.9 eV against a measured 8.9 (Afanas'ev and Stesmans, 2000), and MgO's barriers on GaN are 2.3 eV for holes and 0.1 for electrons, against a measured 1.2 and 2.8 (Supardan and colleagues, 2019)."], "against_photoemission": "This very pair wasn't compared. In the check's HfO₂ on 4H-SiC, the insulator's conduction edge over the channel's valence edge is 0.23 eV above one group's measured value, and the barrier for holes is 0.57 eV above one group's measured value. This design may miss by another amount.", "quench_ps": 13.8, "partly_crystallised": false, "strongest_bragg_peak_of_the_cations": 0.307, "barriers_ev": {"electrons": 0.883, "holes": 2.419}, "r2scan_gap_at_one_k_point_ev": 2.991, "largest_force_left_ev_angstrom": 0.142, "structure_from_learned_potential": {"lattice_angstrom": [[9.228, 5.328, 0.0], [-9.228, 5.328, 0.0], [0.0, 0.0, 44.937]], "sites_fractional": [["Si", 0.0044, 0.503, 0.6117], ["Si", 0.1668, 0.8348, 0.6099], ["Si", 0.9988, 0.9999, 0.609], ["Si", 0.1659, 0.3374, 0.6095], ["Si", 0.3311, 0.6703, 0.6086], ["Si", 0.333, 0.1693, 0.6095], ["Si", 0.4984, 0.502, 0.6117], ["Si", 0.6655, 0.8327, 0.6096], ["Si", 0.5033, 0.0032, 0.6082], ["Si", 0.6635, 0.3313, 0.6099], ["Si", 0.8324, 0.6694, 0.6105], ["Si", 0.8326, 0.1667, 0.6118], ["C", 0.1654, 0.669, 0.5953], ["C", 0.334, 0.0024, 0.596], ["C", 0.1656, 0.1686, 0.5962], ["C", 0.3331, 0.5026, 0.5962], ["C", 0.5007, 0.8345, 0.5954], ["C", 0.4986, 0.336, 0.5961], ["C", 0.6651, 0.6663, 0.5963], ["C", 0.8322, 0.0002, 0.5964], ["C", 0.6694, 0.1685, 0.5954], ["C", 0.8341, 0.5014, 0.5981], ["C", 0.9999, 0.8343, 0.5959], ["C", 0.998, 0.3338, 0.5966], ["Si", 0.166, 0.6668, 0.5537], ["Si", 0.3334, 0.0004, 0.5538], ["Si", 0.1664, 0.1671, 0.5539], ["Si", 0.3334, 0.5003, 0.554], ["Si", 0.5003, 0.8334, 0.5535], ["Si", 0.4997, 0.3341, 0.5541], ["Si", 0.6661, 0.6662, 0.5541], ["Si", 0.8329, 0.0002, 0.554], ["Si", 0.6677, 0.1672, 0.5538], ["Si", 0.8337, 0.5003, 0.5548], ["Si", 0.9998, 0.8332, 0.5538], ["Si", 0.9992, 0.3333, 0.5544], ["C", 0.1667, 0.5, 0.5399], ["C", 0.3333, 0.8333, 0.5399], ["C", 0.1667, 1.0, 0.5399], ["C", 0.3333, 0.3333, 0.5399], ["C", 0.5, 0.6667, 0.5399], ["C", 0.5, 0.1667, 0.5399], ["C", 0.6667, 0.5, 0.5399], ["C", 0.8333, 0.8333, 0.5399], ["C", 0.6667, 1.0, 0.5399], ["C", 0.8333, 0.3333, 0.5399], ["C", 0.0, 0.6667, 0.5399], ["C", 0.0, 0.1667, 0.5399], ["Si", 0.1667, 0.5, 0.4978], ["Si", 0.3333, 0.8333, 0.4978], ["Si", 0.1667, 1.0, 0.4978], ["Si", 0.3333, 0.3333, 0.4978], ["Si", 0.5, 0.6667, 0.4978], ["Si", 0.5, 0.1667, 0.4978], ["Si", 0.6667, 0.5, 0.4978], ["Si", 0.8333, 0.8333, 0.4978], ["Si", 0.6667, 1.0, 0.4978], ["Si", 0.8333, 0.3333, 0.4978], ["Si", 0.0, 0.6667, 0.4978], ["Si", 0.0, 0.1667, 0.4978], ["C", 0.1667, 0.6667, 0.4837], ["C", 0.3333, 0.0, 0.4837], ["C", 0.1667, 0.1667, 0.4837], ["C", 0.3333, 0.5, 0.4837], ["C", 0.5, 0.8333, 0.4837], ["C", 0.5, 0.3333, 0.4837], ["C", 0.6667, 0.6667, 0.4837], ["C", 0.8333, 0.0, 0.4837], ["C", 0.6667, 0.1667, 0.4837], ["C", 0.8333, 0.5, 0.4837], ["C", 0.0, 0.8333, 0.4837], ["C", 0.0, 0.3333, 0.4837], ["Si", 0.1667, 0.6667, 0.4417], ["Si", 0.3333, 0.0, 0.4417], ["Si", 0.1667, 0.1667, 0.4417], ["Si", 0.3333, 0.5, 0.4417], ["Si", 0.5, 0.8333, 0.4417], ["Si", 0.5, 0.3333, 0.4417], ["Si", 0.6667, 0.6667, 0.4417], ["Si", 0.8333, 0.0, 0.4417], ["Si", 0.6667, 0.1667, 0.4417], ["Si", 0.8333, 0.5, 0.4417], ["Si", 0.0, 0.8333, 0.4417], ["Si", 0.0, 0.3333, 0.4417], ["C", 1.0, 0.5, 0.4279], ["C", 0.1667, 0.8333, 0.4279], ["C", 0.0, 0.0, 0.4279], ["C", 0.1667, 0.3333, 0.4279], ["C", 0.3333, 0.6667, 0.4279], ["C", 0.3333, 0.1667, 0.4279], ["C", 0.5, 0.5, 0.4279], ["C", 0.6667, 0.8333, 0.4279], ["C", 0.5, 1.0, 0.4279], ["C", 0.6667, 0.3333, 0.4279], ["C", 0.8333, 0.6667, 0.4279], ["C", 0.8333, 0.1667, 0.4279], ["Si", 1.0, 0.5, 0.3857], ["Si", 0.1667, 0.8333, 0.3857], ["Si", 0.0, 0.0, 0.3857], ["Si", 0.1667, 0.3333, 0.3857], ["Si", 0.3333, 0.6667, 0.3857], ["Si", 0.3333, 0.1667, 0.3857], ["Si", 0.5, 0.5, 0.3857], ["Si", 0.6667, 0.8333, 0.3857], ["Si", 0.5, 1.0, 0.3857], ["Si", 0.6667, 0.3333, 0.3857], ["Si", 0.8333, 0.6667, 0.3857], ["Si", 0.8333, 0.1667, 0.3857], ["C", 0.1667, 0.6667, 0.3717], ["C", 0.3333, 0.0, 0.3717], ["C", 0.1667, 0.1667, 0.3717], ["C", 0.3333, 0.5, 0.3717], ["C", 0.5, 0.8333, 0.3717], ["C", 0.5, 0.3333, 0.3717], ["C", 0.6667, 0.6667, 0.3717], ["C", 0.8333, 0.0, 0.3717], ["C", 0.6667, 0.1667, 0.3717], ["C", 0.8333, 0.5, 0.3717], ["C", 0.0, 0.8333, 0.3717], ["C", 0.0, 0.3333, 0.3717], ["H", 0.1667, 0.6667, 0.3479], ["H", 0.3333, 0.0, 0.3479], ["H", 0.1667, 0.1667, 0.3479], ["H", 0.3333, 0.5, 0.3479], ["H", 0.5, 0.8333, 0.3479], ["H", 0.5, 0.3333, 0.3479], ["H", 0.6667, 0.6667, 0.3479], ["H", 0.8333, 0.0, 0.3479], ["H", 0.6667, 0.1667, 0.3479], ["H", 0.8333, 0.5, 0.3479], ["H", 0.0, 0.8333, 0.3479], ["H", 0.0, 0.3333, 0.3479], ["Si", 0.9979, 0.4994, 0.9997], ["Si", 0.1627, 0.8326, 0.0], ["Si", 0.9971, 0.0004, 0.0015], ["Si", 0.1629, 0.3324, 0.9988], ["Si", 0.3316, 0.6674, 0.999], ["Si", 0.3289, 0.1687, 0.9991], ["Si", 0.4959, 0.4996, 0.9999], ["Si", 0.6656, 0.836, 0.9985], ["Si", 0.5003, 0.003, 0.9993], ["Si", 0.6621, 0.333, 0.001], ["Si", 0.8303, 0.6692, 0.9997], ["Si", 0.8313, 0.1645, 0.0012], ["C", 0.1651, 0.6666, 0.0135], ["C", 0.332, 0.0016, 0.0126], ["C", 0.1644, 0.1679, 0.014], ["C", 0.3287, 0.4997, 0.0131], ["C", 0.4984, 0.8346, 0.013], ["C", 0.4963, 0.3328, 0.0144], ["C", 0.6628, 0.6684, 0.0133], ["C", 0.8298, 0.9982, 0.0148], ["C", 0.6653, 0.1674, 0.0142], ["C", 0.831, 0.5005, 0.0133], ["C", 0.9982, 0.834, 0.0144], ["C", 0.998, 0.3327, 0.0138], ["Si", 0.1666, 0.6666, 0.0557], ["Si", 0.3333, 0.0005, 0.0554], ["Si", 0.1667, 0.1674, 0.056], ["Si", 0.3323, 0.4999, 0.0556], ["Si", 0.4999, 0.8335, 0.0555], ["Si", 0.4992, 0.3331, 0.0561], ["Si", 0.6659, 0.6673, 0.0556], ["Si", 0.8323, 0.9992, 0.0563], ["Si", 0.6663, 0.1666, 0.0562], ["Si", 0.833, 0.5001, 0.0557], ["Si", 0.9997, 0.8334, 0.0562], ["Si", 0.0, 0.3333, 0.0559], ["C", 0.1667, 0.5, 0.0699], ["C", 0.3333, 0.8333, 0.0699], ["C", 0.1667, 1.0, 0.0699], ["C", 0.3333, 0.3333, 0.0699], ["C", 0.5, 0.6667, 0.0699], ["C", 0.5, 0.1667, 0.0699], ["C", 0.6667, 0.5, 0.0699], ["C", 0.8333, 0.8333, 0.0699], ["C", 0.6667, 1.0, 0.0699], ["C", 0.8333, 0.3333, 0.0699], ["C", 0.0, 0.6667, 0.0699], ["C", 0.0, 0.1667, 0.0699], ["Si", 0.1667, 0.5, 0.1121], ["Si", 0.3333, 0.8333, 0.1121], ["Si", 0.1667, 1.0, 0.1121], ["Si", 0.3333, 0.3333, 0.1121], ["Si", 0.5, 0.6667, 0.1121], ["Si", 0.5, 0.1667, 0.1121], ["Si", 0.6667, 0.5, 0.1121], ["Si", 0.8333, 0.8333, 0.1121], ["Si", 0.6667, 1.0, 0.1121], ["Si", 0.8333, 0.3333, 0.1121], ["Si", 0.0, 0.6667, 0.1121], ["Si", 0.0, 0.1667, 0.1121], ["C", 0.1667, 0.6667, 0.1261], ["C", 0.3333, 0.0, 0.1261], ["C", 0.1667, 0.1667, 0.1261], ["C", 0.3333, 0.5, 0.1261], ["C", 0.5, 0.8333, 0.1261], ["C", 0.5, 0.3333, 0.1261], ["C", 0.6667, 0.6667, 0.1261], ["C", 0.8333, 0.0, 0.1261], ["C", 0.6667, 0.1667, 0.1261], ["C", 0.8333, 0.5, 0.1261], ["C", 0.0, 0.8333, 0.1261], ["C", 0.0, 0.3333, 0.1261], ["Si", 0.1667, 0.6667, 0.1681], ["Si", 0.3333, 0.0, 0.1681], ["Si", 0.1667, 0.1667, 0.1681], ["Si", 0.3333, 0.5, 0.1681], ["Si", 0.5, 0.8333, 0.1681], ["Si", 0.5, 0.3333, 0.1681], ["Si", 0.6667, 0.6667, 0.1681], ["Si", 0.8333, 0.0, 0.1681], ["Si", 0.6667, 0.1667, 0.1681], ["Si", 0.8333, 0.5, 0.1681], ["Si", 0.0, 0.8333, 0.1681], ["Si", 0.0, 0.3333, 0.1681], ["C", 1.0, 0.5, 0.182], ["C", 0.1667, 0.8333, 0.182], ["C", 0.0, 0.0, 0.182], ["C", 0.1667, 0.3333, 0.182], ["C", 0.3333, 0.6667, 0.182], ["C", 0.3333, 0.1667, 0.182], ["C", 0.5, 0.5, 0.182], ["C", 0.6667, 0.8333, 0.182], ["C", 0.5, 1.0, 0.182], ["C", 0.6667, 0.3333, 0.182], ["C", 0.8333, 0.6667, 0.182], ["C", 0.8333, 0.1667, 0.182], ["Si", 1.0, 0.5, 0.2241], ["Si", 0.1667, 0.8333, 0.2241], ["Si", 0.0, 0.0, 0.2241], ["Si", 0.1667, 0.3333, 0.2241], ["Si", 0.3333, 0.6667, 0.2241], ["Si", 0.3333, 0.1667, 0.2241], ["Si", 0.5, 0.5, 0.2241], ["Si", 0.6667, 0.8333, 0.2241], ["Si", 0.5, 1.0, 0.2241], ["Si", 0.6667, 0.3333, 0.2241], ["Si", 0.8333, 0.6667, 0.2241], ["Si", 0.8333, 0.1667, 0.2241], ["C", 0.1667, 0.6667, 0.2382], ["C", 0.3333, 0.0, 0.2382], ["C", 0.1667, 0.1667, 0.2382], ["C", 0.3333, 0.5, 0.2382], ["C", 0.5, 0.8333, 0.2382], ["C", 0.5, 0.3333, 0.2382], ["C", 0.6667, 0.6667, 0.2382], ["C", 0.8333, 0.0, 0.2382], ["C", 0.6667, 0.1667, 0.2382], ["C", 0.8333, 0.5, 0.2382], ["C", 0.0, 0.8333, 0.2382], ["C", 0.0, 0.3333, 0.2382], ["H", 0.1667, 0.6667, 0.262], ["H", 0.3333, 0.0, 0.262], ["H", 0.1667, 0.1667, 0.262], ["H", 0.3333, 0.5, 0.262], ["H", 0.5, 0.8333, 0.262], ["H", 0.5, 0.3333, 0.262], ["H", 0.6667, 0.6667, 0.262], ["H", 0.8333, 0.0, 0.262], ["H", 0.6667, 0.1667, 0.262], ["H", 0.8333, 0.5, 0.262], ["H", 0.0, 0.8333, 0.262], ["H", 0.0, 0.3333, 0.262], ["O", 0.3253, 0.1678, 0.6466], ["Hf", 0.6125, 0.4061, 0.8184], ["O", 0.8311, 0.1577, 0.6482], ["Hf", 0.8346, 0.8319, 0.6749], ["O", 0.0175, 0.6389, 0.7936], ["Hf", 0.4901, 0.8348, 0.6729], ["O", 0.7339, 0.3519, 0.8486], ["O", 0.2513, 0.9646, 0.8093], ["O", 0.8254, 0.1492, 0.9646], ["O", 0.7302, 0.8294, 0.8418], ["O", 0.6716, 0.6979, 0.7066], ["O", 0.9623, 0.8738, 0.8187], ["Hf", 0.0533, 0.9818, 0.7347], ["O", 0.2515, 0.7929, 0.8557], ["O", 0.1663, 0.8362, 0.6462], ["O", 0.6704, 0.5863, 0.7955], ["Hf", 0.5, 0.3515, 0.935], ["Hf", 0.1633, 0.1754, 0.6731], ["O", 0.1088, 0.2885, 0.9039], ["O", 0.5993, 0.4918, 0.856], ["O", 0.5165, 0.0119, 0.9622], ["O", 0.3883, 0.6424, 0.6955], ["O", 0.1544, 0.8276, 0.9639], ["O", 0.6664, 0.8084, 0.7584], ["O", 0.1816, 0.3665, 0.759], ["Hf", 0.1299, 0.1452, 0.9308], ["O", 0.163, 0.6153, 0.9052], ["O", 0.9772, 0.0591, 0.7674], ["Be", 0.933, 0.1832, 0.8971], ["O", 0.969, 0.3565, 0.8107], ["O", 0.4954, 0.5069, 0.648], ["O", 0.2599, 0.3516, 0.7003], ["O", 0.2495, 0.17, 0.7492], ["O", 0.4216, 0.2308, 0.8072], ["Hf", 0.3389, 0.0747, 0.7695], ["Be", 0.7924, 0.6311, 0.9336], ["O", 0.9118, 0.6405, 0.9121], ["O", 0.1541, 0.3257, 0.9615], ["O", 0.832, 0.6925, 0.6467], ["Hf", 0.4753, 0.4968, 0.6927], ["O", 0.9008, 0.7864, 0.7578], ["Be", 0.3882, 0.954, 0.8554], ["Hf", 0.0885, 0.4373, 0.9296], ["O", 0.3493, 0.0768, 0.8611], ["O", 0.3329, 0.2404, 0.9074], ["O", 0.0336, 0.5118, 0.6473], ["O", 0.6258, 0.2953, 0.9075], ["Hf", 0.1649, 0.5086, 0.6792], ["O", 0.6405, 0.3076, 0.6452], ["Hf", 0.7464, 0.4938, 0.882], ["Hf", 0.084, 0.7756, 0.8272], ["Hf", 0.7854, 0.2087, 0.8314], ["O", 0.9652, 0.0514, 0.6998], ["O", 0.9736, 0.8028, 0.7027], ["Hf", 0.1209, 0.7877, 0.9222], ["O", 0.0049, 0.4937, 0.9635], ["O", 0.8894, 0.3068, 0.913], ["O", 0.6631, 0.8317, 0.647], ["Be", 0.3321, 0.1057, 0.8289], ["O", 0.1448, 0.9791, 0.9073], ["O", 0.7938, 0.0723, 0.8015], ["O", 0.5024, 0.3278, 0.6971], ["O", 0.6463, 0.3182, 0.964], ["Be", 0.8395, 0.0027, 0.9496], ["O", 0.7801, 0.5163, 0.7361], ["O", 0.8231, 0.1782, 0.7411], ["O", 0.8321, 0.6797, 0.9645], ["O", 0.9871, 0.01, 0.9652], ["O", 0.9563, 0.4453, 0.7572], ["Hf", 0.8329, 0.1582, 0.6933], ["O", 0.3308, 0.681, 0.645], ["Hf", 0.4799, 0.8367, 0.9342], ["O", 0.1789, 0.8846, 0.7467], ["O", 0.488, 0.4862, 0.9642], ["Be", 0.6562, 0.8251, 0.7246], ["Be", 0.9235, 0.4597, 0.7923], ["O", 0.6839, 0.2201, 0.6999], ["Hf", 0.1829, 0.8476, 0.6891], ["O", 0.9001, 0.675, 0.8539], ["Be", 0.8432, 0.7778, 0.8426], ["Hf", 0.998, 0.6548, 0.7453], ["Hf", 0.5062, 0.1746, 0.6754], ["Be", 0.2924, 0.3445, 0.7416], ["O", 0.9085, 0.0482, 0.9174], ["O", 0.5532, 0.0012, 0.847], ["O", 0.6712, 0.9327, 0.7006], ["Hf", 0.6998, 0.1948, 0.9342], ["O", 0.5095, 0.0027, 0.6446], ["O", 0.4675, 0.7564, 0.8908], ["O", 0.3207, 0.1802, 0.9626], ["O", 0.9978, 0.0003, 0.6463], ["O", 0.213, 0.0493, 0.6977], ["O", 0.4662, 0.4738, 0.741], ["Be", 0.2995, 0.739, 0.8862], ["Hf", 0.6497, 0.9192, 0.8703], ["O", 0.0085, 0.3426, 0.6981], ["O", 0.6431, 0.0126, 0.9116], ["Hf", 0.8184, 0.9026, 0.7925], ["O", 0.6476, 0.5441, 0.9163], ["O", 0.7411, 0.353, 0.7915], ["Hf", 0.9882, 0.2627, 0.7711], ["O", 0.5298, 0.1449, 0.7546], ["O", 0.3404, 0.6759, 0.9622], ["O", 0.3996, 0.9416, 0.6937], ["O", 0.8399, 0.1312, 0.8658], ["Be", 0.2901, 0.0969, 0.8907], ["O", 0.1696, 0.3411, 0.6464], ["Hf", 0.7262, 0.2993, 0.7437], ["O", 0.3352, 0.8731, 0.9117], ["O", 0.6756, 0.8606, 0.9613], ["O", 0.1175, 0.648, 0.7078], ["Hf", 0.6685, 0.6121, 0.7524]]}, "structure_after_r2scan": {"lattice_angstrom": [[9.228, 5.328, 0.0], [-9.228, 5.328, 0.0], [0.0, 0.0, 44.937]], "sites_fractional": [["Si", 0.0049, 0.5012, 0.6114], ["Si", 0.1677, 0.8331, 0.6097], ["Si", 0.9996, 0.9981, 0.609], ["Si", 0.1676, 0.3359, 0.6098], ["Si", 0.332, 0.6685, 0.6086], ["Si", 0.3347, 0.1674, 0.6096], ["Si", 0.5, 0.5003, 0.6115], ["Si", 0.667, 0.831, 0.6095], ["Si", 0.5044, 0.001, 0.6084], ["Si", 0.6647, 0.3293, 0.6099], ["Si", 0.8335, 0.6675, 0.6102], ["Si", 0.8338, 0.1649, 0.6117], ["C", 0.1662, 0.6675, 0.5953], ["C", 0.3352, 0.0008, 0.5961], ["C", 0.1669, 0.1671, 0.5965], ["C", 0.3342, 0.5013, 0.5963], ["C", 0.5016, 0.8328, 0.5955], ["C", 0.4999, 0.3344, 0.5962], ["C", 0.6662, 0.6649, 0.5962], ["C", 0.8333, 0.9988, 0.5963], ["C", 0.6703, 0.1668, 0.5955], ["C", 0.8347, 0.4996, 0.598], ["C", 0.001, 0.8329, 0.5959], ["C", 0.9995, 0.3323, 0.5968], ["Si", 0.1662, 0.6666, 0.5537], ["Si", 0.3337, 0.0002, 0.5539], ["Si", 0.1667, 0.1668, 0.554], ["Si", 0.3336, 0.5001, 0.5541], ["Si", 0.5005, 0.8331, 0.5536], ["Si", 0.4998, 0.3337, 0.5541], ["Si", 0.6662, 0.6659, 0.5541], ["Si", 0.8331, 0.9999, 0.5541], ["Si", 0.6679, 0.1668, 0.5538], ["Si", 0.8338, 0.4999, 0.5547], ["Si", 0.0, 0.833, 0.5538], ["Si", 0.9995, 0.333, 0.5544], ["C", 0.1667, 0.5, 0.5399], ["C", 0.3333, 0.8333, 0.5399], ["C", 0.1667, 1.0, 0.5399], ["C", 0.3333, 0.3333, 0.5399], ["C", 0.5, 0.6667, 0.5399], ["C", 0.5, 0.1667, 0.5399], ["C", 0.6667, 0.5, 0.5399], ["C", 0.8333, 0.8333, 0.5399], ["C", 0.6667, 1.0, 0.5399], ["C", 0.8333, 0.3333, 0.5399], ["C", 0.0, 0.6667, 0.5399], ["C", 0.0, 0.1667, 0.5399], ["Si", 0.1667, 0.5, 0.4978], ["Si", 0.3333, 0.8333, 0.4978], ["Si", 0.1667, 1.0, 0.4978], ["Si", 0.3333, 0.3333, 0.4978], ["Si", 0.5, 0.6667, 0.4978], ["Si", 0.5, 0.1667, 0.4978], ["Si", 0.6667, 0.5, 0.4978], ["Si", 0.8333, 0.8333, 0.4978], ["Si", 0.6667, 1.0, 0.4978], ["Si", 0.8333, 0.3333, 0.4978], ["Si", 0.0, 0.6667, 0.4978], ["Si", 0.0, 0.1667, 0.4978], ["C", 0.1667, 0.6667, 0.4837], ["C", 0.3333, 0.0, 0.4837], ["C", 0.1667, 0.1667, 0.4837], ["C", 0.3333, 0.5, 0.4837], ["C", 0.5, 0.8333, 0.4837], ["C", 0.5, 0.3333, 0.4837], ["C", 0.6667, 0.6667, 0.4837], ["C", 0.8333, 0.0, 0.4837], ["C", 0.6667, 0.1667, 0.4837], ["C", 0.8333, 0.5, 0.4837], ["C", 0.0, 0.8333, 0.4837], ["C", 0.0, 0.3333, 0.4837], ["Si", 0.1667, 0.6667, 0.4417], ["Si", 0.3333, 0.0, 0.4417], ["Si", 0.1667, 0.1667, 0.4417], ["Si", 0.3333, 0.5, 0.4417], ["Si", 0.5, 0.8333, 0.4417], ["Si", 0.5, 0.3333, 0.4417], ["Si", 0.6667, 0.6667, 0.4417], ["Si", 0.8333, 0.0, 0.4417], ["Si", 0.6667, 0.1667, 0.4417], ["Si", 0.8333, 0.5, 0.4417], ["Si", 0.0, 0.8333, 0.4417], ["Si", 0.0, 0.3333, 0.4417], ["C", 1.0, 0.5, 0.4279], ["C", 0.1667, 0.8333, 0.4279], ["C", 0.0, 0.0, 0.4279], ["C", 0.1667, 0.3333, 0.4279], ["C", 0.3333, 0.6667, 0.4279], ["C", 0.3333, 0.1667, 0.4279], ["C", 0.5, 0.5, 0.4279], ["C", 0.6667, 0.8333, 0.4279], ["C", 0.5, 1.0, 0.4279], ["C", 0.6667, 0.3333, 0.4279], ["C", 0.8333, 0.6667, 0.4279], ["C", 0.8333, 0.1667, 0.4279], ["Si", 1.0, 0.5, 0.3857], ["Si", 0.1667, 0.8333, 0.3857], ["Si", 0.0, 0.0, 0.3857], ["Si", 0.1667, 0.3333, 0.3857], ["Si", 0.3333, 0.6667, 0.3857], ["Si", 0.3333, 0.1667, 0.3857], ["Si", 0.5, 0.5, 0.3857], ["Si", 0.6667, 0.8333, 0.3857], ["Si", 0.5, 1.0, 0.3857], ["Si", 0.6667, 0.3333, 0.3857], ["Si", 0.8333, 0.6667, 0.3857], ["Si", 0.8333, 0.1667, 0.3857], ["C", 0.1667, 0.6667, 0.3717], ["C", 0.3333, 0.0, 0.3717], ["C", 0.1667, 0.1667, 0.3717], ["C", 0.3333, 0.5, 0.3717], ["C", 0.5, 0.8333, 0.3717], ["C", 0.5, 0.3333, 0.3717], ["C", 0.6667, 0.6667, 0.3717], ["C", 0.8333, 0.0, 0.3717], ["C", 0.6667, 0.1667, 0.3717], ["C", 0.8333, 0.5, 0.3717], ["C", 0.0, 0.8333, 0.3717], ["C", 0.0, 0.3333, 0.3717], ["H", 0.1667, 0.6667, 0.3479], ["H", 0.3333, 0.0, 0.3479], ["H", 0.1667, 0.1667, 0.3479], ["H", 0.3333, 0.5, 0.3479], ["H", 0.5, 0.8333, 0.3479], ["H", 0.5, 0.3333, 0.3479], ["H", 0.6667, 0.6667, 0.3479], ["H", 0.8333, 0.0, 0.3479], ["H", 0.6667, 0.1667, 0.3479], ["H", 0.8333, 0.5, 0.3479], ["H", 0.0, 0.8333, 0.3479], ["H", 0.0, 0.3333, 0.3479], ["Si", 0.999, 0.4986, 0.9995], ["Si", 0.1639, 0.8319, 0.0001], ["Si", 0.9987, 0.9997, 0.0017], ["Si", 0.1643, 0.3317, 0.9991], ["Si", 0.3328, 0.6667, 0.9991], ["Si", 0.33, 0.1679, 0.9993], ["Si", 0.4975, 0.4989, 0.9998], ["Si", 0.6674, 0.8353, 0.9987], ["Si", 0.5013, 0.002, 0.9992], ["Si", 0.6632, 0.332, 0.001], ["Si", 0.8318, 0.6682, 0.9996], ["Si", 0.833, 0.1642, 0.0013], ["C", 0.1659, 0.666, 0.0134], ["C", 0.3331, 0.0009, 0.0125], ["C", 0.1656, 0.1674, 0.0141], ["C", 0.3305, 0.4993, 0.0131], ["C", 0.4998, 0.8341, 0.013], ["C", 0.4977, 0.3324, 0.0142], ["C", 0.6642, 0.6675, 0.0132], ["C", 0.8316, 0.9981, 0.0149], ["C", 0.6665, 0.1667, 0.0141], ["C", 0.8321, 0.4998, 0.0131], ["C", 0.9993, 0.8333, 0.0143], ["C", 0.9991, 0.3324, 0.0138], ["Si", 0.1666, 0.6663, 0.0557], ["Si", 0.3335, 0.0003, 0.0554], ["Si", 0.1668, 0.1672, 0.056], ["Si", 0.3325, 0.4997, 0.0555], ["Si", 0.5, 0.8333, 0.0555], ["Si", 0.4994, 0.333, 0.056], ["Si", 0.6661, 0.6671, 0.0555], ["Si", 0.8326, 0.9991, 0.0564], ["Si", 0.6664, 0.1664, 0.0561], ["Si", 0.8332, 0.4999, 0.0556], ["Si", 0.9998, 0.8332, 0.0561], ["Si", 0.0001, 0.3332, 0.0559], ["C", 0.1667, 0.5, 0.0699], ["C", 0.3333, 0.8333, 0.0699], ["C", 0.1667, 1.0, 0.0699], ["C", 0.3333, 0.3333, 0.0699], ["C", 0.5, 0.6667, 0.0699], ["C", 0.5, 0.1667, 0.0699], ["C", 0.6667, 0.5, 0.0699], ["C", 0.8333, 0.8333, 0.0699], ["C", 0.6667, 1.0, 0.0699], ["C", 0.8333, 0.3333, 0.0699], ["C", 0.0, 0.6667, 0.0699], ["C", 0.0, 0.1667, 0.0699], ["Si", 0.1667, 0.5, 0.1121], ["Si", 0.3333, 0.8333, 0.1121], ["Si", 0.1667, 1.0, 0.1121], ["Si", 0.3333, 0.3333, 0.1121], ["Si", 0.5, 0.6667, 0.1121], ["Si", 0.5, 0.1667, 0.1121], ["Si", 0.6667, 0.5, 0.1121], ["Si", 0.8333, 0.8333, 0.1121], ["Si", 0.6667, 1.0, 0.1121], ["Si", 0.8333, 0.3333, 0.1121], ["Si", 0.0, 0.6667, 0.1121], ["Si", 0.0, 0.1667, 0.1121], ["C", 0.1667, 0.6667, 0.1261], ["C", 0.3333, 0.0, 0.1261], ["C", 0.1667, 0.1667, 0.1261], ["C", 0.3333, 0.5, 0.1261], ["C", 0.5, 0.8333, 0.1261], ["C", 0.5, 0.3333, 0.1261], ["C", 0.6667, 0.6667, 0.1261], ["C", 0.8333, 0.0, 0.1261], ["C", 0.6667, 0.1667, 0.1261], ["C", 0.8333, 0.5, 0.1261], ["C", 0.0, 0.8333, 0.1261], ["C", 0.0, 0.3333, 0.1261], ["Si", 0.1667, 0.6667, 0.1681], ["Si", 0.3333, 0.0, 0.1681], ["Si", 0.1667, 0.1667, 0.1681], ["Si", 0.3333, 0.5, 0.1681], ["Si", 0.5, 0.8333, 0.1681], ["Si", 0.5, 0.3333, 0.1681], ["Si", 0.6667, 0.6667, 0.1681], ["Si", 0.8333, 0.0, 0.1681], ["Si", 0.6667, 0.1667, 0.1681], ["Si", 0.8333, 0.5, 0.1681], ["Si", 0.0, 0.8333, 0.1681], ["Si", 0.0, 0.3333, 0.1681], ["C", 1.0, 0.5, 0.182], ["C", 0.1667, 0.8333, 0.182], ["C", 0.0, 0.0, 0.182], ["C", 0.1667, 0.3333, 0.182], ["C", 0.3333, 0.6667, 0.182], ["C", 0.3333, 0.1667, 0.182], ["C", 0.5, 0.5, 0.182], ["C", 0.6667, 0.8333, 0.182], ["C", 0.5, 1.0, 0.182], ["C", 0.6667, 0.3333, 0.182], ["C", 0.8333, 0.6667, 0.182], ["C", 0.8333, 0.1667, 0.182], ["Si", 1.0, 0.5, 0.2241], ["Si", 0.1667, 0.8333, 0.2241], ["Si", 0.0, 0.0, 0.2241], ["Si", 0.1667, 0.3333, 0.2241], ["Si", 0.3333, 0.6667, 0.2241], ["Si", 0.3333, 0.1667, 0.2241], ["Si", 0.5, 0.5, 0.2241], ["Si", 0.6667, 0.8333, 0.2241], ["Si", 0.5, 1.0, 0.2241], ["Si", 0.6667, 0.3333, 0.2241], ["Si", 0.8333, 0.6667, 0.2241], ["Si", 0.8333, 0.1667, 0.2241], ["C", 0.1667, 0.6667, 0.2382], ["C", 0.3333, 0.0, 0.2382], ["C", 0.1667, 0.1667, 0.2382], ["C", 0.3333, 0.5, 0.2382], ["C", 0.5, 0.8333, 0.2382], ["C", 0.5, 0.3333, 0.2382], ["C", 0.6667, 0.6667, 0.2382], ["C", 0.8333, 0.0, 0.2382], ["C", 0.6667, 0.1667, 0.2382], ["C", 0.8333, 0.5, 0.2382], ["C", 0.0, 0.8333, 0.2382], ["C", 0.0, 0.3333, 0.2382], ["H", 0.1667, 0.6667, 0.262], ["H", 0.3333, 0.0, 0.262], ["H", 0.1667, 0.1667, 0.262], ["H", 0.3333, 0.5, 0.262], ["H", 0.5, 0.8333, 0.262], ["H", 0.5, 0.3333, 0.262], ["H", 0.6667, 0.6667, 0.262], ["H", 0.8333, 0.0, 0.262], ["H", 0.6667, 0.1667, 0.262], ["H", 0.8333, 0.5, 0.262], ["H", 0.0, 0.8333, 0.262], ["H", 0.0, 0.3333, 0.262], ["O", 0.3293, 0.1656, 0.6468], ["Hf", 0.621, 0.396, 0.819], ["O", 0.8332, 0.1537, 0.6482], ["Hf", 0.8392, 0.827, 0.6747], ["O", 0.0231, 0.6296, 0.7942], ["Hf", 0.4942, 0.8289, 0.673], ["O", 0.7477, 0.3501, 0.8491], ["O", 0.2566, 0.9545, 0.8092], ["O", 0.8282, 0.1482, 0.9646], ["O", 0.7387, 0.8278, 0.8413], ["O", 0.6761, 0.691, 0.7067], ["O", 0.9698, 0.8686, 0.8184], ["Hf", 0.0593, 0.975, 0.7351], ["O", 0.2554, 0.7858, 0.8564], ["O", 0.168, 0.8336, 0.6461], ["O", 0.6771, 0.5727, 0.7954], ["Hf", 0.5033, 0.3495, 0.9354], ["Hf", 0.1666, 0.1706, 0.6731], ["O", 0.1131, 0.2859, 0.9041], ["O", 0.6051, 0.4825, 0.8559], ["O", 0.5186, 0.0098, 0.962], ["O", 0.3903, 0.634, 0.6949], ["O", 0.1584, 0.8278, 0.9639], ["O", 0.6744, 0.8014, 0.7586], ["O", 0.191, 0.3566, 0.7584], ["Hf", 0.1335, 0.1427, 0.9311], ["O", 0.1689, 0.6118, 0.9057], ["O", 0.9837, 0.0517, 0.7681], ["Be", 0.9375, 0.181, 0.8975], ["O", 0.9853, 0.3526, 0.8109], ["O", 0.4976, 0.5035, 0.648], ["O", 0.2694, 0.3378, 0.7017], ["O", 0.2572, 0.1594, 0.7494], ["O", 0.4314, 0.22, 0.8071], ["Hf", 0.3464, 0.0648, 0.7698], ["Be", 0.799, 0.6292, 0.9335], ["O", 0.9184, 0.6375, 0.9121], ["O", 0.1555, 0.3236, 0.9617], ["O", 0.8335, 0.688, 0.6466], ["Hf", 0.4812, 0.4911, 0.6927], ["O", 0.9085, 0.7781, 0.7575], ["Be", 0.3914, 0.9469, 0.8565], ["Hf", 0.0912, 0.4333, 0.93], ["O", 0.351, 0.0696, 0.8613], ["O", 0.3372, 0.2374, 0.9073], ["O", 0.0323, 0.5077, 0.6472], ["O", 0.6277, 0.2907, 0.9075], ["Hf", 0.1653, 0.5072, 0.6784], ["O", 0.6433, 0.3038, 0.6453], ["Hf", 0.7521, 0.4885, 0.8828], ["Hf", 0.0887, 0.7677, 0.8278], ["Hf", 0.8006, 0.2094, 0.8311], ["O", 0.9698, 0.0454, 0.7004], ["O", 0.978, 0.7985, 0.7023], ["Hf", 0.1274, 0.7856, 0.9224], ["O", 0.0056, 0.491, 0.9633], ["O", 0.892, 0.3029, 0.913], ["O", 0.6657, 0.8284, 0.6469], ["Be", 0.3389, 0.0956, 0.8287], ["O", 0.1481, 0.9758, 0.9074], ["O", 0.7978, 0.0666, 0.8016], ["O", 0.5157, 0.3272, 0.6967], ["O", 0.6472, 0.3152, 0.964], ["Be", 0.8433, 0.0021, 0.9499], ["O", 0.7878, 0.5081, 0.7369], ["O", 0.8332, 0.1734, 0.7408], ["O", 0.8348, 0.6782, 0.9644], ["O", 0.9896, 0.009, 0.9653], ["O", 0.9667, 0.4385, 0.7574], ["Hf", 0.8376, 0.1511, 0.6932], ["O", 0.3309, 0.6786, 0.6451], ["Hf", 0.4853, 0.8335, 0.9348], ["O", 0.1853, 0.8756, 0.7462], ["O", 0.4905, 0.4854, 0.9639], ["Be", 0.6615, 0.8172, 0.7249], ["Be", 0.9348, 0.4522, 0.7923], ["O", 0.6895, 0.2132, 0.7001], ["Hf", 0.1861, 0.8426, 0.6889], ["O", 0.9045, 0.6708, 0.854], ["Be", 0.8516, 0.7758, 0.8427], ["Hf", 0.0061, 0.6477, 0.7461], ["Hf", 0.512, 0.1699, 0.6753], ["Be", 0.3004, 0.3341, 0.7402], ["O", 0.9117, 0.0454, 0.9176], ["O", 0.5533, 0.991, 0.8475], ["O", 0.6756, 0.9248, 0.7008], ["Hf", 0.7019, 0.1908, 0.9343], ["O", 0.5123, 0.9984, 0.6448], ["O", 0.4735, 0.7519, 0.8914], ["O", 0.3224, 0.1789, 0.9627], ["O", 0.9986, 0.9963, 0.6463], ["O", 0.2169, 0.0434, 0.6972], ["O", 0.4746, 0.4664, 0.741], ["Be", 0.305, 0.7342, 0.8871], ["Hf", 0.6542, 0.9158, 0.8707], ["O", 0.0171, 0.3333, 0.6969], ["O", 0.648, 0.0097, 0.9115], ["Hf", 0.8226, 0.8979, 0.7934], ["O", 0.6541, 0.5414, 0.9163], ["O", 0.7527, 0.3404, 0.7923], ["Hf", 0.9995, 0.2575, 0.771], ["O", 0.5373, 0.1376, 0.7548], ["O", 0.3426, 0.6748, 0.9623], ["O", 0.4018, 0.933, 0.6939], ["O", 0.8478, 0.127, 0.8658], ["Be", 0.2927, 0.0932, 0.8908], ["O", 0.1739, 0.3386, 0.6468], ["Hf", 0.7335, 0.2909, 0.7439], ["O", 0.3408, 0.8709, 0.9116], ["O", 0.6785, 0.8602, 0.9614], ["O", 0.1203, 0.6411, 0.7073], ["Hf", 0.6764, 0.6049, 0.7528]]}, "definitions": "The barrier for holes is the channel's valence edge less the insulator's, and that for electrons is the insulator's conduction edge less the channel's. By our own rule, the glass's valence edge passes over one filled level for every 20 anions, which in oxides usually puts it 0.2 to 0.7 eV under the highest, and with nitrogen can put it further. Its conduction edge passes over up to as many empty levels that are spread over fewer than ten atoms.", "run_times": ["r²SCAN and HSE06 on the channel's crystal (8 atoms): 8 s on 16 vCPUs (Intel Xeon).", "melt, quench and vibrations of the glass with PET-MAD, 6 runs (108 atoms): 2,581 to 4,138 s each on 4 vCPUs (AMD EPYC).", "r²SCAN relaxation of the glass in the DFT code, 6 runs (108 atoms): 266 to 972 s each on 16 vCPUs (Intel Xeon).", "levels of the glass in the DFT code, once with HSE06 and twice with dielectric-dependent PBE0, 6 runs (108 atoms): 531 to 911 s each on 16 vCPUs (Intel Xeon).", "melt and quench of the insulator on the channel with PET-MAD, 10 runs (280 atoms): 1,259 to 2,090 s each on 16 vCPUs (AMD EPYC).", "r²SCAN relaxation of the stack in the DFT code, 10 runs (376 atoms): 280 to 562 s each on 16 vCPUs (Intel Xeon)."]}